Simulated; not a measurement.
{"formula": "MnS", "space_group": "F-43m", "property": "the optical frequencies, with the atoms that move in each", "method": {"name": "lattice dynamics at Γ, starting from the crystal as relaxed in r²SCAN0", "program": "our DFT code", "run_in": "r²SCAN0", "as_run": ["Our DFT code calculated the vibrations at Γ from displacements in r²SCAN0, for the relaxed crystal, in its magnetic order and averaged over that order's domains. The force constants come from a coarser k-mesh than usual, on which soft polar vibrations come out too soft."], "in_general": "The harmonic frequencies at the zone centre of the primitive cell are calculated in the ground state's own method and magnetic order, for a metal or an insulator. They leave out the longitudinal shift, anharmonicity and the rest of the zone, so they can't show that a crystal is stable. Against 15 or more crystals' measurements, r²SCAN's and HSE06's highest frequency was typically 2 or 3% off, more if soft. Our DFT code gives the force constants, or VASP the forces on displaced atoms, from which our own scripts take them. The scripts impose the crystal's symmetry and the acoustic sum rule, and find the modes."}, "structure": {"cell": {"a": 5.626}, "sites": [["Mn", "4a", 0, 0, 0], ["S", "4c", 0.25, 0.25, 0.25]], "relaxed_in": "r²SCAN0", "starting_structure": "a measured one from the Crystallography Open Database"}, "values": {"lowest_optical_vibration_at_Γ_in_cm⁻¹": 283, "highest_vibration_at_Γ_without_the_longitudinal_shift_in_cm⁻¹": 283}, "notes_on_the_results": {"notes": ["Our DFT code calculated the vibrations at Γ from displacements in r²SCAN0, for the relaxed crystal, in its magnetic order and averaged over that order's domains. The force constants come from a coarser k-mesh than usual, on which soft polar vibrations come out too soft.", "Optical vibrations at Γ in cm⁻¹: 283 (×3). Its kinetic energy is 63% S and 37% Mn. In a polar crystal these are the transverse frequencies.", "Each element's frequency in cm⁻¹, if one of its atoms moved in every primitive cell, all in step, with the other atoms held, as a root mean square over sites and directions: Mn 172 and S 225. That leaves out the forces between an atom and its own copies, the nearest 4.0 Å away, so an atom that moved alone could be far faster. The root mean square of all the frequencies at Γ, with the three acoustic ones as zero, is 200 cm⁻¹."]}, "run_times": {"this_calculation": ["Our DFT code, r²SCAN0 finite-difference Γ-point phonons with their ground state (8 atoms, 3×3×3 k-mesh, spin-polarised): 6.1 min on 16 vCPUs (Intel Xeon)."]}}